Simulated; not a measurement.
{"material": "amorphous In₁₇Ge₁₅Se₆₈", "nominal_atomic_percent": {"Ge": 15.0, "In": 17.0, "Se": 68.0}, "how_its_cells_were_made": "A learned potential (a NEP) cooled 6 melts of about 100 atoms (starting temperature 1200 K) at 0.7 K/ps, under 0.3 GPa, and another, PET-MAD, annealed them. VASP, in r²SCAN+rVV10 without spin, then relaxed each glass's atoms and volume at 0 K. The melts were cooled under a load, which was chosen to bring six trial glasses near their measured densities. So fast a quench leaves more disorder than a real glass has, and the composition may really crystallise or unmix.", "cells": 6, "density": {"method": "The volume that VASP's r²SCAN+rVV10 gave after the learned potential's quench.", "known_error": "It was about 4% under the measured density in 32 chalcogenide glasses and films.", "g_per_cm3": 4.77}, "thermal_conductivity": {"method": "Calculated by the harmonic theory of Allen and Feldman, in r²SCAN+rVV10 without spin, by our plane-wave PAW DFT code. That relaxed each cell's atoms again at its volume, to 0.003 eV/Å, and found its force constants by perturbation theory, at 300 eV and Γ. They were interpolated to 4×4×4 wavevectors, with the long-ranged forces of the Born charges. Those forces are left out in cells 1 and 6, where the filled and empty levels at that k-point, which may be a defect's, lie within 0.5 eV, and the levels there are smeared by 0.05 eV. A mode's diffusivity sums its couplings to the others by the heat flux, and we gave that sum's delta function a Gaussian's standard deviation of 0.39 to 0.42 meV, which is four spacings of the lower half of the modes. The modes have Bose–Einstein statistics, and the structure is frozen at every temperature. Anharmonicity, the long free paths of sound waves, any electrons' heat and a film's interfaces are left out.", "known_error": "It usually reads low, and it failed its check on changes. For about 35 chalcogenide glasses and films at room temperature, it gave a median of about 0.75 of the measured value, and 0.6 to 1.15 for eight in ten. Most bulk selenides read about 0.7, as did Ge₂Sb₂Te₅, the best-measured film, while one laboratory's films and two Te-rich glasses mostly read high. It followed the changes among bulk Ge–Ga–Se glasses, but among like tellurides it did worse than assuming none. Other temperatures are unchecked, and many such glasses soften or crystallise below 600 K.", "numerical_tests": "In tests on about ten chalcogenide cells, another k-point moved the value at 300 K by up to 4%, and the recommended 500 eV by about 1% at most. Leaving out the Born charges' forces lowered it by 2 to 6%. VASP's force constants, with our own sum, gave 7% more in one cell. Twice the atoms moved GeSe₂'s by −1 ± 3%.", "at_300_k_w_per_m_k": 0.155, "its_standard_error_over_the_cells": 0.005, "by_cell_at_300_k_w_per_m_k": {"1": 0.143, "2": 0.168, "3": 0.149, "4": 0.167, "5": 0.16, "6": 0.144}, "thermal_diffusivity_at_300_k_mm2_per_s": 0.115, "by_temperature_w_per_m_k": {"100 K": 0.14, "150 K": 0.148, "200 K": 0.152, "250 K": 0.154, "300 K": 0.155, "400 K": 0.156, "500 K": 0.157, "600 K": 0.157}}, "minimum_thermal_conductivity": {"method": "Cahill and Pohl's formula, for comparison, with the speeds of sound from Voigt's averages of VASP's r²SCAN+rVV10 elastic constants. For those a learned potential proposed how the ions follow a strain.", "known_error": "It reads high. For about 35 chalcogenides, the value at 300 K was a median 1.3 times the measured one, and 1.1 to 2.1 for eight in ten. Such cells' Young's moduli average about 14% under the measured ones, so the speeds are probably a little low.", "longitudinal_and_transverse_speeds_km_per_s": [2.49, 1.38], "at_300_k_w_per_m_k": 0.3, "at_high_temperature_w_per_m_k": 0.31}, "thermodynamics": {"method": "Our harmonic sums over the same r²SCAN+rVV10 modes of our DFT code, at constant volume.", "known_error": "They weren't checked against measurements. They leave out anharmonicity, expansion, the glass transition and the configurational entropy.", "heat_capacity_j_per_g_k": {"100 K": 0.209, "150 K": 0.248, "200 K": 0.266, "250 K": 0.276, "300 K": 0.282, "400 K": 0.288, "500 K": 0.291, "600 K": 0.293}, "vibrational_entropy_at_300_k_j_per_k_and_mole_of_atoms": 41.1, "zero_point_energy_mev_per_atom": 26.1}, "vibrations": {"method": "Our sums over the same harmonic r²SCAN+rVV10 modes and Allen–Feldman diffusivities of our DFT code, with the cells pooled. A participation ratio is 1 where all atoms share a mode's energy equally.", "known_error": "They weren't checked against measurements. In four cells of various glasses, VASP's wavenumbers agreed within about 5 cm⁻¹ (root mean square). So small a cell describes the lowest band poorly, and overstates a localised mode's participation ratio.", "columns": ["per cent of the modes", "their mean diffusivity in mm²/s", "per cent of the conductivity at 300 K", "their mean participation ratio at Γ", "per cent of the infrared intensity at Γ, by the Born charges of cells 2, 3, 4 and 5"], "by_wavenumber_per_cm": {"0 to 20": [1.7, 0.605, 9.6, 0.43, 0.2], "20 to 40": [8.0, 0.302, 22.1, 0.45, 1.1], "40 to 60": [11.2, 0.211, 21.4, 0.44, 2.4], "60 to 80": [11.5, 0.164, 17.1, 0.44, 3.4], "80 to 100": [9.8, 0.126, 11.1, 0.41, 3.7], "100 to 120": [6.8, 0.084, 5.1, 0.35, 4.0], "120 to 140": [5.5, 0.059, 2.9, 0.25, 4.5], "140 to 160": [4.9, 0.038, 1.6, 0.17, 5.8], "160 to 180": [6.0, 0.039, 2.0, 0.16, 9.4], "180 to 200": [7.3, 0.036, 2.2, 0.19, 11.8], "200 to 220": [6.0, 0.031, 1.6, 0.16, 10.1], "220 to 240": [4.3, 0.021, 0.8, 0.1, 10.6], "240 to 260": [4.6, 0.022, 0.8, 0.1, 9.2], "260 to 280": [4.7, 0.019, 0.7, 0.09, 9.6], "280 to 300": [4.2, 0.019, 0.6, 0.08, 8.3], "300 to 320": [3.0, 0.015, 0.3, 0.07, 5.4], "320 to 340": [0.3, 0.005, 0.0, 0.04, 0.5]}}, "dielectric_response": {"method": "Perturbation theory in r²SCAN+rVV10 by our DFT code, on one shifted k-point, with the ions' part from the harmonic modes at Γ. One soft mode can dominate that part in a cell, so these are medians over cells 2, 3, 4 and 5.", "known_error": "These weren't checked against measurements, and defect levels in a quenched cell's gap can inflate them. In 99 chalcogenide cells the electronic constant was a median 6% above that of a method in VASP, and the static one 9%. In cells 2 and 3, the program warned that the k-points may be too few for this response.", "electronic_dielectric_constant": 7.37, "static_dielectric_constant": 12.9, "mean_born_charges_e": {"Ge": 2.53, "In": 2.9, "Se": -1.28}}, "run_times": ["r²SCAN+rVV10 relaxation, perturbation theory and Allen–Feldman sums in our DFT code, 2 runs (97 to 103 atoms): 946 to 1,020 s each on 16 vCPUs (AMD EPYC).", "r²SCAN+rVV10 relaxation, perturbation theory with a field and Allen–Feldman sums in our DFT code, 4 runs (97 to 103 atoms): 1,000 to 1,091 s each on 16 vCPUs (AMD EPYC)."]}